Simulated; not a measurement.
{"formula": "Li2Ba2TcO6", "space_group": "R-3m", "property": "relaxed structure and formation energy", "method": {"name": "r²SCAN", "program": "dft", "known_error": "On oxides and halides in our tests, it missed measured formation enthalpies by 0.07 eV per atom and volumes by 1% on average. Its competing phases and elements may have used any of our builds. Put on one zero, their energies agreed within 0.13 meV per atom in nine of ten, but about one magnetic run in fifty ended in another state."}, "notes": ["A learned potential took the relaxation's first steps, and DFT finished it. No distortion of lower symmetry was looked for, except any that an order of spins or orbitals brings, so the crystal may be unstable against one.", "The hull is built from a list of measured and predicted phases of these elements, in the same method. Most of those were relaxed by a learned potential and then loosely by DFT, which in a few left the potential's cell as it was.", "In our tests the cohesive energies of 22 transition metals missed by 0.4 eV per atom on average, and a compound carries its elements' errors in proportion.", "The density takes Tc's mass number as 98.", "The formation energy is relative to bcc Li, bcc Ba, hcp Tc and O₂ molecules.", "Our list of phases has no other structure of this formula, so none was compared.", "Technetium has no stable isotope, so this crystal is radioactive.", "Without a U, r²SCAN can turn an insulating oxide or halide with moments into a metal.", "r²SCAN can give a metal moments that are too large, or that the real one lacks, and can choose the wrong order."], "caution": "Some of these results are doubtful; see the notes after them.", "structure": {"cell": {"a": 5.751, "c": 15.136}, "sites": [["Li", "6c", 0, 0, 0.4261], ["Ba", "6c", 0, 0, 0.2344], ["Tc", "3a", 0, 0, 0], ["O", "18h", 0.1559, 0.8441, 0.0738]], "relaxed_in": "r²SCAN", "before_relaxation": {"source": "a calculated one from the Alexandria database", "space_group": "R-3m", "cell": {"a": 5.83, "c": 15.414}, "sites": [["Li", "6c", 0, 0, 0.4255], ["Ba", "6c", 0, 0, 0.2325], ["Tc", "3a", 0, 0, 0], ["O", "18h", 0.1551, 0.8449, 0.0745]]}}, "values": {"formation_energy_eV_per_atom": -2.314, "energy_above_hull_meV_per_atom": 51, "cohesive_energy_eV_per_atom": 5.09, "band_gap_eV": 0.0, "states_at_fermi_level_per_eV_per_atom": 0.21, "unenhanced_sommerfeld_coefficient_mJ_per_K2_per_mol_of_atoms": 0.49, "density_g_per_cm3": 5.54, "volume_Å3_per_atom": 13.14, "magnetic_order": "ferromagnetic", "kind_of_order_is_decided_in_this_method": true, "net_moment_μB_per_formula_unit": 1.0, "dimensions_of_bonding": 3, "is_polar": false, "nearest_neighbours_Å": {"Li–O": 1.79, "Tc–O": 1.91, "Ba–O": 2.88}, "neighbours": {"Li": "3 O at 1.79 Å [LiO₃, with angles of 117°]", "Ba": "12 O (3 at 2.88, 6 at 2.90 and 3 at 3.16 Å) and 1 Li at 2.90 Å [BaO₁₂ cuboctahedron]", "Tc": "6 O at 1.91 Å [TcO₆ octahedron]", "O": "1 Li at 1.79 Å, 1 Tc at 1.91 Å and 4 Ba (1 at 2.88, 2 at 2.90 and 1 at 3.16 Å)"}, "shortest_distances_of_other_pairs_Å": {"Li–Li": 2.24, "Ba–Tc": 3.55, "Li–Tc": 3.61, "Ba–Ba": 3.9}, "lowest_mixture_of_other_formulas": [{"formula": "LiBa2TcO6", "space_group": "Fm-3m", "share_of_atoms": 0.606, "formation_energy_eV_per_atom": -2.407, "structure_is_by_analogy": true}, {"formula": "Ba2TcO4", "space_group": "I4/mmm", "share_of_atoms": 0.212, "formation_energy_eV_per_atom": -2.573, "structure_is_by_analogy": true}, {"formula": "Li2O", "space_group": "Fm-3m", "share_of_atoms": 0.182, "formation_energy_eV_per_atom": -1.982, "structure_is_from": "the Materials Project"}], "energy_above_that_mixture_meV_per_atom": 51}, "notes_on_the_results": {"notes": ["The states at the Fermi level are averaged over about 0.1 eV. Its bands overlap so little that this average may be what gives it most of them, so they and the Sommerfeld coefficient are only rough.", "Through its 3 O, Li shares a face with 1 Ba, edges with 3 Ba, and corners with 3 Ba and 3 Tc. Through its 12 O, Ba shares faces with 1 Li, 6 Ba and 4 Tc, edges with 3 Li, and corners with 3 Li and 12 Ba. Through its 6 O, Tc shares faces with 8 Ba, and corners with 6 Li.", "The Tc ions lie on a symmetry axis and, by a rough count from the net moment, may have their d level partly filled. Uniform strains that split it led to no clearly lower state, but no run started from a Jahn–Teller distortion that alternates from ion to ion. So r²SCAN could have missed a gap that needs such a distortion, or an order of the orbitals or charges.", "Any gap is under 0.05 eV, as the valence and conduction bands touch or nearly do."]}, "run_times": {"relaxation_and_ground_state": ["The learned potential PET-MAD, first guess at the structure, which DFT may not use (11 atoms): 15 s on 4 vCPUs (AMD EPYC).", "r²SCAN single point, 9 runs: from 8 s (11 atoms, 5×5×5 k-mesh, light settings) to 24 s (11 atoms, 256 k-points, spin-polarised, light settings) on 4 vCPUs (Intel Xeon), summing to 2.2 min.", "r²SCAN single point, 7 runs (spin-polarised): from 11 s (22 atoms, 64 k-points, light settings) to 2.2 min (44 atoms, 256 k-points) on 16 vCPUs (Intel Xeon), summing to 4.5 min.", "r²SCAN relaxation (11 atoms, 320 k-points, spin-polarised, 7 steps): 25 s on 16 vCPUs (Intel Xeon).", "r²SCAN single point with band energies, 5 runs (11 atoms, 1,024 k-points, spin-polarised): from 8 s (bands at 21 k-points) to 37 s (bands at 582 k-points) on 16 vCPUs, summing to 2.3 min.", "Together these used 2.1 vCPU-hours."]}}